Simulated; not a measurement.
{"step": "Hf(CH3O)(MeCp)2(CH3)* → Hf(CH3O)(MeCp)2* + CH3*", "abbreviations": {"MeCp": "methylcyclopentadienyl, C6H7"}, "face": "HfSi(210)", "about": "Part of a network of reactions for the thermal atomic layer deposition of HfSi on itself. The slab was cut from the crystal at rev-vdW-DF2's lattice (a = 6.878, b = 3.778, c = 5.234 Å), and is 6.0 Å thick, with its lowest 42% of atoms held and Si outermost. In rev-vdW-DF2 it had the lowest surface energy of 39 endings of 9 low-index faces that aren't polar, each in its smallest cell, at chemical potentials midway between those of the film's equilibria with its two neighbouring solids. In rev-vdW-DF2's tests of this slab with Cl, CO and an adatom, a finer k-mesh than the energies' moved an energy of adsorption by up to 0.004 eV (0.2%), a wider cell (where the site was the same) by 0.009 eV (0.5%), and more held layers by 0.07 eV (4.1%), where the percentages are of those energies' mean size.", "method": "Plane-wave PAW DFT in our DFT code. rev-vdW-DF2 made the structures and vibrations, from starts that learned potentials proposed, and r²SCAN+rVV10, optB88-vdW and RPBE are single points on those structures. optB88-vdW is close kin to rev-vdW-DF2, so their agreement shows little, and RPBE has no dispersion, so it binds large fragments too weakly. A star marks what is adsorbed. Each fragment is alone in its cell on a clean face, where a film that grows is crowded and rough. Energies are electronic, with no zero-point energy unless they say so. The slab is Hf48Si48, with its lowest 40 atoms held, in a cell of 2.14 nm² by 25 Å, with a dipole correction. Its k-mesh is 2×2 shifted for structures and 2×2 shifted for energies, which are extrapolated from a Gaussian smearing of 0.2 eV. Each energy had a search for lower electronic states. rev-vdW-DF2's also tested for a magnet, and the other methods have spin only where it found one. Wavenumbers are with the slab held still, so by the reduced mass the stretch of a bond to one of its atoms is too low, by up to about half where that atom is much the lighter. Reactants and products are each at their lowest found, and apart, from runs that aren't among those timed here. For a metal complex that any cycle doses, a whole silane, H2, O2, O3 and N2O, that is only among the forms in which it lands from the gas. Free molecules and solids were relaxed in rev-vdW-DF2 too, in cells and meshes of their own, and each method has one cutoff for them and the slab. Atoms count as bonded within 1.22 times the sum of their covalent radii plus 0.1 Å, and hollows of different stacking aren't told apart.", "search": "The learned potential PET-MAD began 18 scans and 40 guesses with the bonds half made, and refined the lowest, which it also tried at 24 other places. Another learned potential climbed from 32 copies of the lowest tops. DFT tried 3 of the lowest paths, and a lower one may exist. Moves between sites and conformers are taken to be faster than the step. One calculator jumped between all these structures, which is the likely cause of any warning on its trajectory's energy.", "known_errors": ["Against 15 barriers of small molecules on Ru, Rh, Ir and NiAl, derived from measurements (three are those of functionals that match molecular beams, one of them RPBE), the mean absolute error was 0.41 eV (46% of the mean size) in rev-vdW-DF2, 0.50 (55%) in r²SCAN+rVV10, 0.35 (39%) in optB88-vdW and 0.16 (18%) in RPBE. On average rev-vdW-DF2 put the 7 from the gas 0.56 eV (77%) too low, the 5 splittings on the surface 0.29 eV (31%) too low and the 3 recombinations 0.28 eV (22%) too high. In rev-vdW-DF2, 29 differences between them of over 0.2 eV (0.87 on average) were 58% off, and 86% had the right sign. So rev-vdW-DF2 missed our pass mark (0.2 eV and 25%, with differences under 50% off and 85% right in sign). RPBE met it. Trends between faces are barely tested. No measured case had a halogen, a precursor or a large ligand, or was on Mo or a silicide.", "In all 26 whole reactions that were checked against tabulated enthalpies (of metal halides, carbonyls and RuO₄), all four methods put the way from the gaseous precursor to the film too far uphill, by a mean 1.6 to 1.9 eV a molecule (47% to 57% of the mean size). Their spread doesn't show this error, and how it's shared among the steps is unknown.", "A random 162 steps were searched again on PET-MAD alone, about three times as hard and from another seed. In rev-vdW-DF2 its top was over 0.1 eV lower (about 14% of a typical barrier) in 24, and that much higher in 11. Only 10 of the lower ones were converged saddles that lead to the products, and those were at most 0.5 eV lower.", "As a test of the program alone, VASP made r²SCAN+rVV10 single points on the same structures for 1099 steps of smaller fragments without spin. Its barriers differed from our DFT code's by a mean 0.004 eV (0.6% of their mean size), and by at most 0.03."], "outcome": "The top is a saddle that was converged on DFT's forces, with a negative curvature along its mode. DFT relaxations from its two sides gave the structures before and after it. Those could stop at 0.05 eV/Å, so either may be a shelf and no true minimum.", "top_above_the_reactants_eV": {"rev-vdW-DF2": 0.63, "r²SCAN+rVV10": 0.65, "optB88-vdW": 0.63, "RPBE": 0.69, "range": "0.06 eV, 9% of their mean size (0.02 eV without RPBE)"}, "top_above_the_free_molecule_eV": {"rev-vdW-DF2": -1.27, "r²SCAN+rVV10": -1.43, "optB88-vdW": -1.42, "RPBE": 0.98, "range": "2.41 eV, 189% of their mean size (0.16 eV without RPBE)", "signs": "differ, but only by RPBE's"}, "reaction_energy_eV": {"rev-vdW-DF2": -0.28, "r²SCAN+rVV10": -0.27, "optB88-vdW": -0.16, "RPBE": -0.06, "range": "0.22 eV, 114% of their mean size (0.12 eV without RPBE)", "signs": "agree"}, "rates": {"about": "By transition-state theory, at kT/h over the highest in free energy of the top and the two sides, with no tunnelling, diffusion or count of equivalent paths. Where two fragments meet, a constant is per site, and is to be multiplied by both coverages. The adsorbate's atoms vibrate harmonically on a rigid slab, with imaginary modes and those under 50 cm⁻¹ raised to that, which understates the entropy of what is loosely bound.", "°C": [200, 300, 400], "forward": {"rev-vdW-DF2_zero_point_change_to_the_top_eV": -0.04, "rev-vdW-DF2_prefactor_over_the_top_at_300_°C_per_s": "6.9e+12", "log10_rate_constant_per_s": {"rev-vdW-DF2": [6.4, 7.6, 8.4], "r²SCAN+rVV10": [6.3, 7.5, 8.3], "optB88-vdW": [6.5, 7.6, 8.5], "RPBE": [5.8, 7.1, 8.0], "range": [0.7, 0.5, 0.5], "range_without_RPBE": [0.2, 0.1, 0.2]}}, "backward": {"rev-vdW-DF2_zero_point_change_to_the_top_eV": 0.03, "rev-vdW-DF2_prefactor_over_the_top_at_300_°C_per_s": "3.6e+12", "log10_rate_constant_per_s": {"rev-vdW-DF2": [2.5, 4.3, 5.5], "r²SCAN+rVV10": [2.4, 4.2, 5.5], "optB88-vdW": [3.8, 5.4, 6.5], "RPBE": [4.2, 5.7, 6.8], "range": [1.8, 1.5, 1.3], "range_without_RPBE": [1.4, 1.2, 1.0]}}, "from_the_gas": {"about": "Of an ideal gas that is trapped at every collision, and then either leaves or takes this step, on 15 sites a nm².", "collisions_per_site_and_s_at_10_Pa": [4100.0, 3700.0, 3500.0], "log10_chance_per_collision": {"rev-vdW-DF2": [0.0, 0.0, -0.1], "r²SCAN+rVV10": [0.0, 0.0, 0.0], "optB88-vdW": [0.0, 0.0, 0.0], "RPBE": [-19.5, -17.5, -16.1], "range": [19.5, 17.5, 16.1], "range_without_RPBE": [0.0, 0.0, 0.1]}}}, "in_rev-vdW-DF2": {"apart": {"Hf(CH3O)(MeCp)2(CH3)*": "Hf to 1 Hf and 1 Si; C to 1 Hf; H to 1 Hf (×2); O to 1 Hf", "Hf(CH3O)(MeCp)2*": "Hf to 1 Hf and 1 Si; O to 1 Hf", "CH3*": "C to 2 Hf and 1 Si; H to 1 Hf (×2)"}, "along_the_path": {"before": {"eV_against_the_top_on_the_structures_mesh": -0.48, "parting_Hf1–C2_Å": 2.38, "bonded": "Hf to 1 Hf and 1 Si; C to 1 Hf; H to 1 Hf (×2); O to 1 Hf"}, "top": {"eV_against_the_top_on_the_structures_mesh": 0.0, "parting_Hf1–C2_Å": 2.87, "bonded": "Hf to 1 Hf and 1 Si; C to 1 Hf; O to 1 Hf"}, "after": {"eV_against_the_top_on_the_structures_mesh": -0.56, "parting_Hf1–C2_Å": 4.04, "bonded": "Hf to 1 Hf and 1 Si; C to 1 Hf; O to 1 Hf"}}, "at_the_top": {"bonds_to_the_slab_Å": {"Hf1–Si(s)": [3.0], "Hf1–Hf(s)": [3.71], "C2–Hf(s)": [2.34], "O36–Hf(s)": [2.17]}, "own_bonds_Å": {"Hf1–H5": 2.33, "Hf1–C10": 2.61, "C6–C10": 1.49, "Hf1–C11": 2.54, "C10–C11": 1.42, "Hf1–C13": 2.52, "C11–C13": 1.43, "Hf1–C15": 2.51, "C13–C15": 1.41, "Hf1–C17": 2.52, "C10–C17": 1.42, "C15–C17": 1.42, "Hf1–C23": 2.62, "C19–C23": 1.49, "Hf1–C24": 2.52, "C23–C24": 1.42, "Hf1–C26": 2.48, "C24–C26": 1.43, "Hf1–C28": 2.56, "C26–C28": 1.41, "Hf1–C30": 2.58, "C23–C30": 1.42, "C28–C30": 1.42, "Hf1–O36": 2.19, "C32–O36": 1.45}, "bader_charge_e": -0.22, "bader_charges_e": {"Hf1": 2.03, "C2": -0.51, "C6": 0.01, "C10": -0.09, "C11": -0.18, "C13": -0.15, "C15": -0.14, "C17": -0.18, "C19": 0.03, "C23": -0.09, "C24": -0.17, "C26": -0.17, "C28": -0.13, "C30": -0.2, "C32": 0.45, "O36": -1.2}, "work_function_eV": {"clean": 4.4, "with_it": 3.45}, "d_band_centre_of_the_bonded_atoms_when_clean_eV": 1.36, "largest_move_of_a_slab_atom_Å": 0.27, "wavenumbers_cm-1": "156i 36 46 52 64 72 84 93 127 137 141 152 181 203 218 230 235 241 252 264 275 277 285 298 317 329 338 346 369 376 420 530 583 590 598 603 619 632 634 736 791 794 809 813 830 835 841 844 896 926 932 934 959 967 971 1008 1015 1022 1025 1038 1044 1070 1079 1126 1140 1218 1224 1228 1231 1279 1346 1350 1361 1364 1365 1386 1391 1402 1408 1413 1419 1424 1436 1440 1448 1462 1487 1488 2882 2890 2926 2934 2972 2977 3008 3016 3022 3027 3032 3047 3096 3107 3121 3131 3134 3151 3157 3172", "structure_Å": "Hf1 0.00 0.00 2.90; C2 1.38 2.36 2.03; H3 1.46 3.07 2.86; H4 2.17 1.61 2.00; H5 0.36 2.03 1.81; C6 1.80 -3.24 2.87; H7 1.39 -3.27 1.85; H8 1.28 -4.01 3.47; H9 2.86 -3.53 2.79; C10 1.69 -1.89 3.50; C11 2.42 -0.74 3.13; H12 3.10 -0.67 2.28; C13 2.19 0.28 4.11; H14 2.65 1.26 4.14; C15 1.27 -0.23 5.05; H16 0.91 0.28 5.94; C17 0.92 -1.55 4.65; H18 0.27 -2.23 5.20; C19 -3.62 -0.87 3.43; H20 -3.66 -1.30 2.42; H21 -3.54 -1.68 4.17; H22 -4.59 -0.37 3.60; C23 -2.53 0.14 3.58; C24 -1.71 0.36 4.71; H25 -1.69 -0.26 5.60; C26 -1.00 1.59 4.52; H27 -0.34 2.07 5.23; C28 -1.39 2.12 3.27; H29 -1.08 3.07 2.84; C30 -2.27 1.20 2.66; H31 -2.78 1.34 1.70; C32 -1.39 -2.92 2.74; H33 -2.40 -3.18 2.42; H34 -1.39 -2.70 3.82; H35 -0.73 -3.78 2.55; O36 -0.92 -1.77 2.00; Hf(s) -1.11 -1.78 -0.17; Si(s) 0.68 0.15 -0.02; Hf(s) 1.53 2.83 -0.26"}}, "notes": ["Whatever has over nine atoms other than H is in a wider cell than the rest. Each energy is taken against its own cell's clean slab.", "In RPBE the reactant lies above the free molecule at this structure, so that method's rates here mean little."], "run_times": ["a search for a fragment's poses with the learned potential PET-MAD (132 atoms): 1,564 s on 16 vCPUs (AMD EPYC).", "a search for a step's saddles with the learned potential PET-MAD (132 atoms): 4,267 s on 16 vCPUs (Intel Xeon).", "rev-vdW-DF2 search for a saddle and its ends in our DFT code, with the learned potential PET-MAD choosing the steps, 2 runs (132 atoms): 3,393 to 4,252 s each on 16 vCPUs (AMD EPYC, Intel Xeon).", "rev-vdW-DF2 relaxation of a slab in our DFT code (96 atoms): 89 s on 16 vCPUs (AMD EPYC).", "rev-vdW-DF2 single point on a slab in our DFT code, with a search for lower electronic states, 3 runs (96 to 132 atoms): 130 to 369 s each on 16 vCPUs (AMD EPYC, Intel Xeon).", "r²SCAN+rVV10 single point on a slab in our DFT code, with a search for lower electronic states, 2 runs (96 to 132 atoms): 221 to 327 s each on 16 vCPUs (AMD EPYC, Intel Xeon).", "optB88-vdW single point on a slab in our DFT code, with a search for lower electronic states, 2 runs (96 to 132 atoms): 138 to 151 s each on 16 vCPUs (AMD EPYC, Intel Xeon).", "RPBE single point on a slab in our DFT code, with a search for lower electronic states, 2 runs (96 to 132 atoms): 66 to 73 s each on 16 vCPUs (AMD EPYC).", "searches for saddles and their ends with a learned potential, and not DFT (132 atoms): 35 s on one shared H100.", "rev-vdW-DF2 force constants of an adsorbate by finite differences in our DFT code, 6 runs (132 atoms): 1,511 to 4,763 s each on 16 vCPUs (AMD EPYC, Intel Xeon)."]}